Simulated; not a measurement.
{"material": "amorphous Zn₃₇Sn₃₆In₂₇ oxide", "family": "amorphous oxide semiconductors", "design": {"base": "In", "second": "Sn", "second_percent": 36, "third": "Zn", "third_percent": 37, "fourth": null, "fourth_percent": 0}, "nominal_atomic_percent": {"In": 10.82, "O": 59.92, "Sn": 14.43, "Zn": 14.83}, "method": "One cell of this glass, which learned potentials quenched from the melt and DFT then relaxed. One cell's values scatter about the glass's. Springs kept the hot anions from pairing. So fast a quench leaves more disorder than a real glass has, and the composition may really crystallise or unmix. VASP then calculated the cells in r²SCAN+rVV10 at one k-point, without spin. A cell counts as relaxed if no force is over 0.15 eV/Å. A learned potential proposes how the ions follow a strain or a field, and directions in which it slides are pinned. That can leave one cell's modulus a fifth too high. The moduli are Voigt's averages, an upper bound. Neighbours are counted within 1.32 times the cation's usual distance to its three nearest anions, and their means are over the cations. The mean bond length averages each kind of bond's median. The formation energy is from the elements' crystals and molecules, whose runs had their own cutoff and k-meshes, with no correction. The electrons' responses are plain r²SCAN's. ε∞ is from our DFT code, by perturbation theory on a 3×3×3 mesh, with the cells as VASP had relaxed them. The ions' part of κ is VASP's, with Born charges from a finite field at one k-point. The spectrum is VASP's, of independent electrons on a 3×3×3 mesh, with the empty bands raised by HSE06's shift. Tauc's line is fitted where α is 30,000 to 200,000 per cm, and no gap is given where it ends well below the cells' lowest transitions. The index is at 633 nm, from our DFT code's ε∞, with that spectrum's dispersion.", "check_against_measurements": {"summary": "Against measurements on dense films and bulk glasses of oxides and oxynitrides, this method's mean error, and its root-mean-square error in a change, were: density 1% low and 5% (45 cases); Young's modulus 18% low and 21% (29 cases); index 1% high and 3% (34 cases); dielectric constant κ 3% low and 37% (76 cases); Tauc gap 13% low and 23% (31 cases, and 1 with no value). Over amorphous materials of all sorts, they were 1% high and 2% for 50 bond lengths, and 1% high and 13% for 53 coordination numbers. No formation energy or thermal conductivity was compared. Those cases had ε∞ from VASP's finite field at one k-point, so the index and κ with our DFT code's ε∞ haven't been compared with measurements.", "properties": {"density": {"bar": "met", "least_change_taken_as_resolved": "12%"}, "Young's modulus": {"bar": "missed, with an error in a change of 21% (23% among films), against a bar of 11% and 64% for predicting no change", "least_change_taken_as_resolved": "26%"}, "refractive index": {"bar": "missed, with an error in a change of 4.1% among films, against a bar of 3.5% and 19% for predicting no change", "least_change_taken_as_resolved": "7%"}, "dielectric constant κ": {"bar": "missed, with an error in a change of 37% (45% among films), against a bar of 15% and 90% for predicting no change", "least_change_taken_as_resolved": "57%"}, "mean bond length": {"bar": "missed, with an error in a change of 2.7% among films, against a bar of 2% and 22% for predicting no change", "least_change_taken_as_resolved": "4%"}, "mean coordination number": {"bar": "missed, with an error in a change of 13% (15% among films), against a bar of 10% and 69% for predicting no change", "least_change_taken_as_resolved": "17%"}}}, "atoms_in_the_cell": {"In": 10, "O": 58, "Sn": 14, "Zn": 15}, "density_g_per_cm3": 6.446, "youngs_modulus_gpa": 134.236, "mean_coordination": 5.359, "mean_bond_length_angstrom": 2.086, "formation_energy_ev_per_atom": -1.732, "static_dielectric_constant": 13.796, "refractive_index": 2.138, "bulk_modulus_gpa": 113.552, "shear_modulus_gpa": 51.511, "electronic_dielectric_constant": 4.322, "hse06_gap_between_levels_at_gamma_ev": 2.214, "failures": [], "structure_from_the_learned_potential": {"cubic_cell_side_angstrom": 10.683, "positions_angstrom": {"In": [[0.267, 4.885, 4.506], [3.011, 4.097, 10.316], [8.388, 2.228, 4.071], [5.812, 8.045, 2.832], [8.952, 4.896, 10.142], [0.636, 2.215, 2.35], [4.031, 6.555, 7.819], [1.047, 8.057, 5.517], [6.645, 10.5, 9.159], [6.144, 5.534, 4.939]], "O": [[4.69, 1.541, 1.447], [9.471, 1.049, 5.367], [7.124, 3.455, 5.366], [7.699, 3.992, 8.494], [1.316, 6.325, 3.375], [3.76, 7.442, 2.354], [2.192, 0.535, 8.998], [7.312, 4.2, 0.851], [2.026, 4.768, 5.923], [9.776, 3.613, 3.19], [0.819, 8.808, 3.525], [3.913, 9.91, 3.746], [7.785, 6.111, 6.316], [9.868, 1.158, 8.114], [1.867, 2.237, 0.497], [4.04, 10.369, 6.743], [0.907, 7.934, 0.878], [2.4, 5.529, 8.654], [10.176, 3.803, 6.358], [1.338, 0.727, 3.607], [7.447, 6.361, 9.791], [1.975, 3.725, 3.326], [0.053, 6.387, 6.228], [3.249, 7.867, 9.427], [8.968, 8.732, 1.982], [9.709, 9.005, 5.524], [4.131, 2.529, 9.46], [10.449, 0.394, 0.323], [9.338, 6.184, 1.117], [4.338, 4.603, 1.354], [2.795, 7.788, 6.668], [1.907, 5.482, 0.677], [1.461, 10.04, 6.266], [9.717, 2.999, 10.315], [7.365, 9.825, 7.328], [5.463, 5.282, 7.009], [6.266, 0.231, 5.028], [6.515, 9.965, 2.201], [9.375, 6.326, 3.828], [5.547, 8.022, 7.768], [6.518, 1.75, 8.009], [2.018, 1.991, 6.025], [2.758, 9.914, 0.843], [4.214, 5.019, 4.205], [5.886, 7.643, 0.718], [1.396, 3.154, 8.532], [4.411, 2.911, 6.745], [9.386, 0.892, 2.652], [6.602, 5.988, 2.814], [5.989, 7.827, 4.886], [4.715, 10.25, 9.739], [4.099, 1.783, 4.368], [4.954, 5.08, 9.544], [0.88, 8.681, 8.92], [8.115, 9.45, 10.199], [6.712, 2.114, 2.95], [7.436, 1.251, 10.661], [10.527, 5.822, 9.067]], "Sn": [[2.56, 9.385, 7.947], [5.93, 5.634, 0.617], [3.23, 3.475, 5.037], [3.522, 0.901, 0.002], [0.425, 1.751, 9.654], [2.742, 0.341, 5.023], [5.649, 3.626, 8.265], [8.49, 10.561, 1.164], [5.758, 9.311, 6.208], [5.375, 0.641, 3.174], [1.402, 6.899, 9.916], [2.989, 5.555, 2.547], [10.428, 7.386, 2.419], [0.805, 4.914, 7.513]], "Zn": [[4.306, 8.635, 0.153], [6.969, 6.707, 7.968], [10.297, 10.378, 4.042], [8.956, 7.3, 5.514], [2.953, 2.044, 7.799], [2.543, 8.995, 2.576], [9.107, 10.374, 6.785], [0.11, 1.913, 6.457], [8.318, 2.149, 9.04], [8.392, 5.104, 2.511], [0.904, 9.636, 0.003], [6.411, 2.505, 1.096], [6.009, 1.855, 6.036], [8.093, 7.741, 0.347], [8.334, 4.267, 6.666]]}}, "structure_relaxed_by_dft": {"cubic_cell_side_angstrom": 10.672, "positions_angstrom": {"In": [[0.269, 4.88, 4.504], [3.0, 4.09, 10.301], [8.374, 2.221, 4.07], [5.815, 8.041, 2.827], [8.939, 4.889, 10.127], [0.633, 2.211, 2.339], [4.025, 6.548, 7.812], [1.056, 8.04, 5.495], [6.635, 10.488, 9.147], [6.139, 5.528, 4.935]], "O": [[4.68, 1.542, 1.449], [9.456, 1.056, 5.372], [7.107, 3.455, 5.362], [7.69, 3.985, 8.49], [1.323, 6.328, 3.384], [3.763, 7.424, 2.33], [2.184, 0.536, 8.986], [7.297, 4.199, 0.835], [2.034, 4.767, 5.924], [9.766, 3.61, 3.191], [0.818, 8.806, 3.512], [3.903, 9.892, 3.736], [7.771, 6.101, 6.302], [9.856, 1.155, 8.111], [1.869, 2.237, 0.497], [4.032, 10.361, 6.734], [0.909, 7.926, 0.88], [2.398, 5.523, 8.644], [10.17, 3.795, 6.355], [1.329, 0.739, 3.611], [7.439, 6.349, 9.78], [1.976, 3.717, 3.327], [0.065, 6.382, 6.23], [3.239, 7.861, 9.418], [8.945, 8.72, 1.973], [9.709, 8.997, 5.528], [4.133, 2.525, 9.457], [10.434, 0.4, 0.321], [9.348, 6.165, 1.112], [4.332, 4.59, 1.351], [2.797, 7.782, 6.655], [1.904, 5.477, 0.681], [1.456, 10.028, 6.262], [9.72, 3.002, 10.312], [7.361, 9.822, 7.315], [5.45, 5.278, 7.001], [6.256, 0.225, 5.015], [6.505, 9.963, 2.197], [9.371, 6.321, 3.83], [5.536, 8.02, 7.766], [6.498, 1.743, 8.007], [2.019, 1.988, 6.022], [2.754, 9.911, 0.838], [4.213, 5.016, 4.203], [5.889, 7.644, 0.714], [1.401, 3.151, 8.521], [4.407, 2.912, 6.739], [9.383, 0.892, 2.656], [6.598, 5.982, 2.811], [5.965, 7.813, 4.882], [4.705, 10.24, 9.722], [4.09, 1.78, 4.36], [4.942, 5.079, 9.539], [0.87, 8.663, 8.902], [8.111, 9.442, 10.175], [6.706, 2.116, 2.941], [7.424, 1.251, 10.649], [10.517, 5.808, 9.062]], "Sn": [[2.556, 9.377, 7.944], [5.918, 5.634, 0.621], [3.233, 3.471, 5.039], [3.52, 0.903, 0.001], [0.429, 1.75, 9.641], [2.735, 0.338, 5.012], [5.642, 3.625, 8.258], [8.478, 10.554, 1.16], [5.756, 9.3, 6.205], [5.361, 0.65, 3.171], [1.396, 6.892, 9.908], [2.986, 5.542, 2.548], [10.408, 7.383, 2.415], [0.806, 4.907, 7.508]], "Zn": [[4.305, 8.623, 0.155], [6.954, 6.689, 7.963], [10.277, 10.366, 4.05], [8.936, 7.303, 5.514], [2.968, 2.021, 7.791], [2.535, 8.974, 2.555], [9.11, 10.369, 6.79], [0.119, 1.909, 6.453], [8.306, 2.142, 9.026], [8.386, 5.086, 2.512], [0.898, 9.628, 0.003], [6.392, 2.514, 1.085], [6.014, 1.843, 6.041], [8.097, 7.733, 0.331], [8.336, 4.259, 6.661]]}}, "run_times": ["r²SCAN response to a field in our DFT code, 4 runs (97 to 100 atoms): 27 to 35 s each on one H100."]}